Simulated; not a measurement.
{"formula": "Ni5Rh6Ir", "space_group": "Cmmm", "property": "magnetic ground state among collinear orders", "method": {"name": "r²SCAN", "program": "dft", "known_error": "On metals of V to Ni other than oxides and halides in our tests, it told rightly whether a magnet has a net moment or is an antiferromagnet in 82 of 96, made strong magnets' net moments 14% too large on average, and gave moments to 13 of 22 that have no magnetic order. Its competing phases and elements may have used any of our builds. Put on one zero, their energies agreed within 0.13 meV per atom in nine of ten, but about one magnetic run in fifty ended in another state."}, "notes": ["The moments are spins alone, and a site's is that within a sphere whose radius is about 0.4 of its atom's shortest bond.", "A label such as Ni1 counts that element's sites, in the structure's order.", "The values with spin–orbit coupling rest on a further run, with no atom moved and the spins started along c. All the others leave it out.", "Moments that are too large can reverse the polarisation's sign, as they do in iron.", "In our tests r²SCAN made most magnetic metals' net moments too large, a few by over half. A weak moment can be several times too large, and even a large one may not be real."], "caution": "Some of these results are doubtful; see the notes after them.", "values": {"magnetic_order": "ferromagnetic", "kind_of_order_is_decided_in_this_method": true, "net_moment_μB_per_formula_unit": 8.07, "magnetisation_T": 0.62, "site_moments_μB": {"Ni1": 0.94, "Ni2": 0.92, "Ni3": 0.89, "Rh1": 0.56, "Rh2": 0.62, "Ir": 0.36}, "spin_polarisation_at_fermi_level_percent": -23, "with_spin_orbit": {"sizes_of_spin_moments_μB": {"Ni": 0.88, "Rh": 0.56, "Ir": 0.31}, "net_spin_moment_μB_per_formula_unit": 7.63}, "without_it_on_the_same_k_points": {"sizes_of_spin_moments_μB": {"Ni": 0.89, "Rh": 0.56, "Ir": 0.34}, "net_spin_moment_μB_per_formula_unit": 7.7}, "list_of_orders": [{"order": "parallel spins", "energy_meV_per_magnetic_atom": 0}, {"order": "spins opposed in none of the Ni2–Rh1 pairs at 2.57 Å, 1/3 of the Ni2–Rh2 pairs at 2.59 Å and none of the Ni1–Ni2 pairs at 2.62 Å (0.7 μB on Ni and 0.3 μB on Rh)", "energy_meV_per_magnetic_atom": 25}, {"order": "spins opposed in all of the Ni2–Rh1 pairs at 2.57 Å and all of the Ni1–Ni2 pairs at 2.62 Å (0.3 μB on only 1/3 of the Rh)", "energy_meV_per_magnetic_atom": 27}]}, "structure": {"cell": {"a": 3.72, "b": 11.178, "c": 7.309}, "sites": [["Ni", "2a", 0, 0, 0], ["Ni", "4i", 0, 0.3353, 0], ["Ni", "4j", 0, 0.3331, 0.5], ["Rh", "4l", 0, 0.5, 0.2462], ["Rh", "8n", 0, 0.1683, 0.2472], ["Ir", "2d", 0, 0, 0.5]], "relaxed_in": "r²SCAN", "starting_structure": "a calculated one from the Alexandria database"}, "ground_state": {"method": "r²SCAN", "program": "dft", "energy_above_hull_meV_per_atom": 43}, "notes_on_the_results": {"notes": ["By their coarse meshes of k-points, the list's energies can be several meV off.", "The polarisation is averaged over about 0.1 eV, and is negative since it favours the minority spin.", "This is the lowest state found from 54 collinear starts. The list's distances and energies, per Ni or Rh atom, are from rougher runs with fewer k-points, on the structure relaxed from parallel spins. With the two compared states relaxed and with the full k-points, the best other state lies 23 meV per Ni or Rh atom higher. The list leaves out further states, from +37 up."]}}